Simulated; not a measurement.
{"formula": "PtSbP", "space_group": "P2_13", "property": "relaxed structure and formation energy", "method": {"name": "r²SCAN", "program": "dft", "known_error": "On compounds other than oxides and halides in our tests, it missed measured formation enthalpies by 0.06 eV per atom and volumes by 1.6% on average. Its competing phases and elements may have used any of our builds. Put on one zero, their energies agreed within 0.13 meV per atom in nine of ten, but about one magnetic run in fifty ended in another state."}, "notes": ["A learned potential took the relaxation's first steps, and DFT finished it. No distortion of lower symmetry was looked for, except any that an order of spins or orbitals brings, so the crystal may be unstable against one.", "The values with spin–orbit coupling rest on a further run, with no atom moved. All the others leave it out.", "The hull is built from a list of measured and predicted phases of these elements, in the same method. Most of those were relaxed by a learned potential and then loosely by DFT, which in a few left the potential's cell as it was.", "In our tests the cohesive energies of 22 transition metals missed by 0.4 eV per atom on average, and a compound carries its elements' errors in proportion.", "The formation energy is relative to fcc Pt, rhombohedral Sb and black P (measured enthalpies usually start from red P or else from white P, which lies higher).", "Our list of phases has no other structure of this formula, so none was compared."], "caution": "Some of these results are doubtful; see the notes after them.", "values": {"formation_energy_eV_per_atom": -0.58, "energy_above_hull_meV_per_atom": 83, "cohesive_energy_eV_per_atom": 4.45, "band_gap_eV": 0.47, "gap_is_direct": false, "least_direct_gap_eV": 0.96, "density_g_per_cm3": 10.08, "volume_Å3_per_atom": 19.09, "magnetic_order": "none", "formation_energy_with_spin_orbit_eV_per_atom": -0.572, "band_gap_with_spin_orbit_eV": 0.44, "least_direct_gap_with_spin_orbit_eV": 0.95, "dimensions_of_bonding": 3, "is_polar": false, "nearest_neighbours_Å": {"Pt–P": 2.46, "Sb–P": 2.51}, "neighbours": {"Pt": "3 P at 2.46 Å and 3 Sb at 2.65 Å", "Sb": "1 P at 2.51 Å and 3 Pt at 2.65 Å [6 more P at 3.46 Å]", "P": "3 Pt at 2.46 Å and 1 Sb at 2.51 Å"}, "shortest_distances_of_other_pairs_Å": {"Sb–Sb": 3.75}, "lowest_mixture_of_other_formulas": [{"formula": "PtP2", "space_group": "Pa-3", "share_of_atoms": 0.5, "formation_energy_eV_per_atom": -0.794, "structure_is_from": "the Materials Project"}, {"formula": "PtSb2", "space_group": "Pa-3", "share_of_atoms": 0.5, "formation_energy_eV_per_atom": -0.53, "structure_is_from": "the Materials Project"}], "energy_above_that_mixture_meV_per_atom": 83}, "structure": {"cell": {"a": 6.119}, "sites": [["Pt", "4a", 0.0178, 0.0178, 0.0178], ["Sb", "4a", 0.3817, 0.3817, 0.3817], ["P", "4a", 0.6184, 0.6184, 0.6184]], "relaxed_in": "r²SCAN", "before_relaxation": {"source": "a calculated one from the Alexandria database", "space_group": "P2_13", "cell": {"a": 6.151}, "sites": [["Pt", "4a", 0.0192, 0.0192, 0.0192], ["Sb", "4a", 0.3811, 0.3811, 0.3811], ["P", "4a", 0.6187, 0.6187, 0.6187]]}}, "notes_on_the_results": {"notes": ["With a gap as narrow as this crystal's, r²SCAN can put the wrong valley lowest, as it does in Ge.", "Through its 3 P, Pt shares corners with 6 Pt (Pt–P–Pt 117°). That count leaves out Sb.", "The relaxed crystal is itself among the listed phases, one built by analogy with a form of PtBiSb.", "No moments survive from a start with parallel spins.", "The band gap is indirect, from a point near k = (0.36, 0, 0.33) to a point near k = (0.5, 0.49, 0.49). The least direct gap lies at a point near k = (0.24, 0, 0). Here k is in the reciprocal axes of the conventional cell.", "Without spin–orbit coupling, a narrow gap in r²SCAN of a compound of Sb, Te, Hg or Tl can be too wide as well as too narrow."]}, "run_times": {"relaxation_and_ground_state": ["The learned potential PET-MAD, first guess at the structure, which DFT may not use (12 atoms): 10 s on 4 vCPUs (Intel Xeon).", "r²SCAN single point, 4 runs (12 atoms): from 8 s (54 k-points) to 15 s (54 k-points, spin-polarised) on 4 vCPUs, summing to 48 s.", "r²SCAN relaxation (12 atoms, 5×5×5 k-mesh, 5 steps): 15 s on 4 vCPUs (AMD EPYC).", "r²SCAN single point with band energies, 5 runs (12 atoms, 5×5×5 k-mesh): from 10 s (bands at 7 k-points) to 20 s (bands at 35 k-points) on 4 vCPUs (AMD EPYC), summing to 76 s.", "r²SCAN+SOC single point with band energies, 2 runs (12 atoms, 54 k-points, bands at 13 k-points): 13 to 15 s each on 16 vCPUs (AMD EPYC).", "Together these used 17 vCPU-minutes."]}}